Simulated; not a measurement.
{"film": "amorphous In–Zn oxide (In:Zn = 1:1)", "defect": "an oxygen vacancy", "method": "Plane-wave PAW DFT in VASP 6.6.1, with the potentials In_d, Ga_d_GW, Zn, O and H, at 450 eV, in a periodic amorphous cell of about 72 metal atoms, made self-consistent at the one k-point (¼, ¼, ¼). Each run begins with a rough one in PBEsol, which in a charged cell gives a BRMIX warning, as it starts from neutral atoms. Every run is a single point at a structure that r²SCAN relaxed in our DFT code, in a cell that a learned potential had quenched. A defect's structure is a minimum from a search about one site. It needn't be the lowest there, nor its charge the stable one. The cell has one defect for about 100 O, and a uniform background cancels any charge. Its O are matched to the perfect film's by the least movement, which also names any vacant site, and a distance from the defect is from the nearest of that site and its H. The O K edge is the absorption of X-rays by one O's 1s electron, in the dipole approximation, as the mean of three polarisations. The cell is made self-consistent, without spin, with a whole 1s electron or half of one taken from that O and from the cell, in the meta-GGA r²SCAN or LAK. With that density held, the empty levels are found at four special k-points. A line's energy is its level, plus the cost in total energy of the whole hole in the same functional, plus one constant for each method, which puts crystalline ZnO's highest peak at 537.6 eV, the median of seven published spectra, which span 1.1 eV. Lines are Gaussians, 1 eV wide at half height, and there are no vibrations or excitations of a second electron. Everything is for 528 to 548 eV. The edge is where the cross-section first reaches 0.25 Mb, the mean energy is weighted by it, and a peak is a maximum that stands out by 3% of the highest. An initial-state shift is the depth of r²SCAN's 1s level with no hole, less the mean in the perfect cell. For that, the levels of the half of the atoms that lie furthest from the defect are aligned with the perfect cell's. The O is the hydroxyl's, or at a vacancy the one within 4 Å whose level the vacancy changes most, up or down. It's compared with the O at the same site of the perfect film. A film's spectrum would be the mean over all its O. In, Ga and Zn count as bonded to O within 2.65, 2.35 and 2.5 Å, and to H within 2.45, 2.2 and 2.25, and H to O within 1.3.", "film's_making": "The film is modelled by 7 cubic, periodic and stoichiometric cells of 162 atoms, with no surface and no hydrogen of their own. A learned potential cooled each from a melt, at 10 K/ps from 1,900 to 700 K, at no pressure. 5 more of this film's cells were dropped for beginning to crystallise. r²SCAN relaxed the cells to zero pressure, though a cube keeps a shear stress of about 1 GPa, and aged them: it put a vacancy (neutral, and +2) or a proton at each O, or a hydride beside each metal atom, relaxed, undid that and relaxed again, and kept any form that was over 0.04 eV lower with no O–O or metal–metal bond. A wider search can still find lower ones. A sputtered or ALD film isn't made so, and its structure may differ.", "known_errors": "At three sites in r²SCAN with a whole hole, a 3×3×3 mesh in place of the four k-points changed the cross-section by 1% on average, and moved the edge and peaks by at most 0.1 eV, though a faint peak can come or go. No larger cell was tried, and no second code has repeated a spectrum.", "lab_check": "Six measured peaks of crystalline β-Ga₂O₃, In₂O₃ and Mg(OH)₂ were compared with our nearest ones. On the scale that we had fixed beforehand, from the highest peaks of ZnO and MgO, r²SCAN's with a whole hole were 1.0 eV off on average, or 30% of the peaks' spacing, which misses our bar of 15%. That matched different peaks of MgO, so after seeing the spectra we set the scale here on ZnO alone. On it the miss is 0.5 eV (15%) with a whole hole in either functional, which is no fresh test. Half a hole does as well on the oxides, but gives no separate first peak in the hydroxide. The heights weren't checked, and we found no measured spectrum of a film like these or of a defect.", "series": "O K edges: oxygen vacancies in amorphous In–Zn oxide (In:Zn = 1:1)", "cell": {"name": "cell 5, site 105", "atoms_with_no_defect": "In36 Zn36 O90", "side_Å": 12.79, "film's_density_g/cm³": 6.32}, "charge": "0", "metals_about_the_vacant_site_in_the_perfect_film": "InZn2", "atoms_within_4_Å_of_the_defect_or_described_below,_by_their_numbers_in_this_cell,_xyz_in_Å": "the vacant site: 0.00 0.00 0.00; Zn 69: -1.35 -0.46 -0.83; In 20: -0.46 -0.94 1.51; Zn 54: 0.78 2.13 0.49; O 92: 0.92 1.12 2.10; O 146: -1.58 1.08 -1.97; O 128: 1.93 -2.26 -0.83; O 129: -0.73 3.27 -0.01; O 107: -1.91 -2.09 -1.80; O 80: -3.31 -0.52 -0.09; Zn 48: 3.22 -0.99 -0.35; O 157: 0.76 -2.53 2.17; Zn 39: -2.35 2.42 -0.75; O 142: -1.05 -0.36 3.41; O 118: 2.13 2.79 -0.80; Zn 61: -0.26 1.39 -3.33; O 115: 3.57 0.44 0.89; Zn 45: 1.69 -3.30 0.72; O 79: -2.09 -2.77 1.66", "about_this_form": ["This form is a minimum in r²SCAN, but not in HSE06. Relaxing it in HSE06 in our DFT code led to another structure, with a move of 0.6 Å. All values here, HSE06's included, are at r²SCAN's structure.", "In r²SCAN this form's highest filled level lies 0.3 to 0.7 eV under the conduction edge. "], "O": "atom 79", "is": "the most changed O within 4 Å", "neighbours_(and_how_many_O_each_metal_has)": "Zn at 1.94 Å (4 O), Zn at 2.04 Å (4 O), In at 2.17 Å (6 O), In at 2.45 Å (4 O)", "from_the_defect_Å": 3.85, "in_the_perfect_film": "Zn at 1.98 Å (4 O), Zn at 2.10 Å (4 O), In at 2.20 Å (6 O), In at 2.31 Å (5 O)", "moved_from_there_Å": 0.19, "initial-state_shift_in_r²SCAN_eV": -0.28, "of_which_the_change_from_the_perfect_film_eV": -0.38, "absorption_in_the_perfect_film": {"cross-section_in_Mb_at_every_0.5_eV_from_528_eV": {"r²SCAN, whole hole": "0.00 0.00 0.00 0.00 0.00 0.02 0.07 0.19 0.43 0.78 1.06 1.15 1.06 0.89 0.73 0.67 0.64 0.67 0.69 0.68 0.69 0.71 0.63 0.52 0.48 0.43 0.38 0.36 0.35 0.32 0.30 0.31 0.34 0.34 0.31 0.31 0.36 0.40 0.41 0.40 0.38", "r²SCAN, half a hole": "0.00 0.00 0.00 0.01 0.02 0.06 0.13 0.27 0.48 0.75 1.01 1.15 1.11 0.98 0.90 0.84 0.84 0.85 0.83 0.82 0.91 0.89 0.76 0.72 0.67 0.56 0.49 0.47 0.42 0.37 0.37 0.39 0.39 0.36 0.35 0.38 0.43 0.46 0.44 0.41 0.40", "LAK, whole hole": "0.00 0.00 0.00 0.00 0.01 0.02 0.08 0.21 0.47 0.83 1.07 1.12 1.02 0.87 0.72 0.65 0.62 0.63 0.65 0.63 0.65 0.68 0.60 0.50 0.46 0.42 0.38 0.36 0.35 0.32 0.29 0.30 0.33 0.33 0.31 0.32 0.36 0.40 0.41 0.39 0.36"}, "peaks_in_eV_(and_Mb)": {"r²SCAN, whole hole": "533.4 (1.15), 538.4 (0.71), 544.2 (0.35)", "r²SCAN, half a hole": "533.6 (1.15), 538.2 (0.93), 546.5 (0.46)", "LAK, whole hole": "533.4 (1.13), 538.4 (0.68), 546.9 (0.41)"}, "edge_eV": {"r²SCAN, whole hole": 531.67, "r²SCAN, half a hole": 531.45, "LAK, whole hole": 531.59}, "mean_energy_eV": {"r²SCAN, whole hole": 538.17, "r²SCAN, half a hole": 538.25, "LAK, whole hole": 538.13}}, "absorption_with_the_defect": {"cross-section_in_Mb_at_every_0.5_eV_from_528_eV": {"r²SCAN, whole hole": "0.00 0.00 0.00 0.01 0.03 0.06 0.11 0.22 0.39 0.63 0.84 0.92 0.91 0.90 0.86 0.79 0.78 0.75 0.73 0.73 0.73 0.65 0.55 0.52 0.50 0.45 0.39 0.37 0.34 0.32 0.32 0.33 0.32 0.31 0.32 0.33 0.36 0.38 0.38 0.38 0.38", "r²SCAN, half a hole": "0.00 0.00 0.01 0.04 0.06 0.10 0.18 0.30 0.45 0.65 0.79 0.86 0.92 0.99 0.96 0.96 0.95 0.88 0.88 0.97 0.95 0.79 0.73 0.71 0.65 0.57 0.52 0.46 0.42 0.40 0.39 0.37 0.36 0.37 0.37 0.40 0.43 0.43 0.41 0.40 0.42", "LAK, whole hole": "0.00 0.00 0.00 0.01 0.03 0.07 0.13 0.24 0.43 0.66 0.83 0.88 0.89 0.89 0.85 0.77 0.73 0.70 0.68 0.69 0.70 0.62 0.53 0.50 0.48 0.44 0.39 0.36 0.34 0.32 0.31 0.31 0.31 0.31 0.32 0.33 0.36 0.38 0.38 0.37 0.37"}, "peaks_in_eV_(and_Mb)": {"r²SCAN, whole hole": "533.5 (0.92)", "r²SCAN, half a hole": "534.5 (0.99), 537.7 (0.98), 546.1 (0.43)", "LAK, whole hole": "534.4 (0.89)"}, "edge_eV": {"r²SCAN, whole hole": 531.61, "r²SCAN, half a hole": 531.32, "LAK, whole hole": 531.52}, "mean_energy_eV": {"r²SCAN, whole hole": 538.23, "r²SCAN, half a hole": 538.31, "LAK, whole hole": 538.19}}, "change_from_the_perfect_film_eV": {"edge": {"r²SCAN, whole hole": -0.06, "r²SCAN, half a hole": -0.13, "LAK, whole hole": -0.08}, "mean energy": {"r²SCAN, whole hole": 0.05, "r²SCAN, half a hole": 0.05, "LAK, whole hole": 0.06}}, "run_times": ["r²SCAN ground state, with core levels and field gradients, in VASP, 2 runs (161 to 162 atoms): 937 to 1,143 s each on 16 vCPUs (AMD EPYC).", "r²SCAN single point with a core hole, and its absorption at that density, in VASP, 2 runs (161 to 162 atoms): 1,697 to 1,938 s each on 16 vCPUs (AMD EPYC).", "r²SCAN single point with half a core hole, and its absorption at that density, in VASP, 2 runs (161 to 162 atoms): 1,537 to 3,124 s each on 16 vCPUs (AMD EPYC, Intel Xeon).", "LAK single point with a core hole, and its absorption at that density, in VASP, 2 runs (161 to 162 atoms): 1,301 to 2,396 s each on 16 vCPUs (Intel Xeon).", "LAK ground state, with core levels and field gradients, in VASP, 2 runs (161 to 162 atoms): 692 to 929 s each on 16 vCPUs (AMD EPYC, Intel Xeon)."]}